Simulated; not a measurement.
{"material": "amorphous Ge₁₃Sb₈Te₇₉", "nominal_atomic_percent": {"Ge": 13.0, "Sb": 8.0, "Te": 79.0}, "how_its_cells_were_made": "A learned potential (a NEP) cooled 6 melts of about 100 atoms (starting temperature 1200 K) at 0.7 K/ps, under 0.3 GPa, and another, PET-MAD, annealed them. VASP, in r²SCAN+rVV10 without spin, then relaxed each glass's atoms and volume at 0 K. The melts were cooled under a load, which was chosen to bring six trial glasses near their measured densities. So fast a quench leaves more disorder than a real glass has, and the composition may really crystallise or unmix.", "cell": "Number 4 of 6. One cell's values scatter about the glass's.", "atoms_in_the_cell": {"Ge": 13, "Sb": 8, "Te": 79}, "structure": {"method": "A learned potential's quench, last relaxed in r²SCAN+rVV10 by our DFT code.", "cubic_cell_side_angstrom": 15.298, "positions_angstrom": {"Ge": [[8.12, 12.24, 2.84], [5.19, 13.31, 5.23], [0.46, 6.17, 12.11], [7.25, 3.13, 0.26], [12.31, 12.23, 4.85], [3.95, 6.34, 12.17], [1.49, 2.98, 5.06], [6.93, 7.28, 14.7], [13.21, 14.91, 10.11], [14.26, 1.25, 7.22], [2.02, 0.5, 9.89], [8.78, 12.99, 6.35], [10.44, 4.66, 4.86]], "Sb": [[15.2, 12.73, 1.64], [6.26, 12.7, 14.71], [3.61, 5.32, 2.0], [5.57, 1.08, 11.73], [11.04, 13.39, 0.47], [8.18, 1.87, 9.1], [13.02, 3.48, 10.85], [4.41, 1.35, 2.73]], "Te": [[10.15, 4.54, 2.24], [7.83, 3.31, 11.54], [13.89, 10.54, 6.3], [13.58, 1.15, 4.67], [14.56, 13.84, 4.51], [12.25, 2.12, 1.53], [3.37, 14.46, 11.97], [10.87, 3.2, 14.58], [2.38, 6.24, 8.84], [14.76, 7.7, 3.51], [5.87, 8.37, 8.73], [2.52, 5.5, 4.82], [9.99, 10.17, 8.18], [13.33, 15.14, 0.34], [5.99, 9.05, 12.91], [5.58, 0.82, 8.78], [1.71, 10.71, 2.68], [7.53, 0.43, 0.82], [4.97, 5.03, 6.19], [9.66, 14.48, 2.72], [5.35, 11.35, 6.96], [9.1, 6.19, 13.68], [13.79, 12.08, 11.09], [2.17, 4.14, 12.57], [4.38, 10.54, 14.57], [3.58, 2.83, 10.33], [5.74, 7.69, 6.02], [9.1, 2.61, 5.59], [6.61, 5.48, 10.27], [2.79, 14.33, 5.4], [5.5, 12.26, 2.85], [7.4, 7.59, 1.96], [11.52, 7.99, 4.18], [2.44, 13.8, 0.77], [10.16, 8.63, 12.95], [1.68, 2.16, 2.13], [8.5, 8.06, 9.48], [9.01, 10.83, 4.87], [0.01, 13.45, 12.94], [12.09, 1.93, 8.61], [10.11, 13.78, 10.09], [0.97, 7.38, 1.12], [14.2, 4.92, 3.4], [11.17, 11.95, 12.01], [3.96, 1.81, 5.49], [0.24, 10.94, 14.54], [14.74, 14.13, 8.04], [4.71, 7.88, 2.54], [5.2, 1.54, 14.75], [4.14, 12.87, 9.78], [1.96, 11.45, 5.33], [11.04, 5.45, 9.94], [13.59, 5.84, 13.53], [3.01, 10.58, 10.93], [5.16, 5.42, 14.47], [1.0, 10.25, 9.1], [7.4, 11.97, 12.25], [1.65, 0.9, 14.93], [7.48, 12.39, 8.53], [10.83, 7.15, 1.52], [1.96, 8.05, 13.05], [12.92, 4.5, 5.8], [7.25, 14.92, 5.37], [12.15, 8.59, 7.23], [12.11, 7.69, 11.09], [7.88, 4.27, 7.68], [12.16, 11.16, 1.92], [15.05, 6.26, 9.62], [2.27, 8.61, 7.31], [8.39, 11.17, 0.48], [11.35, 1.69, 12.36], [8.34, 14.67, 12.18], [12.9, 10.0, 14.69], [15.18, 0.95, 11.56], [5.98, 3.74, 2.69], [0.75, 3.08, 7.66], [0.03, 4.93, 0.25], [9.18, 6.89, 5.31], [11.18, 13.79, 6.88]]}}, "density": {"method": "The volume that VASP's r²SCAN+rVV10 gave after the learned potential's quench.", "known_error": "It was about 4% under the measured density in 32 chalcogenide glasses and films.", "g_per_cm3": 5.57}, "thermal_conductivity": {"method": "Calculated by the harmonic theory of Allen and Feldman, in r²SCAN+rVV10 without spin, by our plane-wave PAW DFT code. That relaxed the cell's atoms again at its volume, to 0.003 eV/Å, and found its force constants by perturbation theory, at 300 eV and Γ. They were interpolated to 4×4×4 wavevectors, with the long-ranged forces of the Born charges. A mode's diffusivity sums its couplings to the others by the heat flux, and we gave that sum's delta function a Gaussian's standard deviation of 0.25 meV, which is four spacings of the lower half of the modes. The modes have Bose–Einstein statistics, and the structure is frozen at every temperature. Anharmonicity, the long free paths of sound waves, any electrons' heat and a film's interfaces are left out.", "known_error": "It usually reads low, and it failed its check on changes. For about 35 chalcogenide glasses and films at room temperature, it gave a median of about 0.75 of the measured value, and 0.6 to 1.15 for eight in ten. Most bulk selenides read about 0.7, as did Ge₂Sb₂Te₅, the best-measured film, while one laboratory's films and two Te-rich glasses mostly read high. It followed the changes among bulk Ge–Ga–Se glasses, but among like tellurides it did worse than assuming none. Other temperatures are unchecked, and many such glasses soften or crystallise below 600 K.", "cautions": ["Some of these results are doubtful; see the notes after them."], "at_300_k_w_per_m_k": 0.137, "along_x_y_and_z_at_300_k_w_per_m_k": [0.129, 0.131, 0.151], "by_temperature_w_per_m_k": {"100 K": 0.13, "150 K": 0.134, "200 K": 0.136, "250 K": 0.136, "300 K": 0.137, "400 K": 0.137, "500 K": 0.137, "600 K": 0.138}, "notes_on_the_results": {"cautions": ["In this cell, some interpolated modes away from Γ are imaginary, and are left out."]}}, "dielectric_response": {"method": "Perturbation theory in r²SCAN+rVV10 by our DFT code, on one shifted k-point, with the ions' part from the harmonic modes at Γ. One soft mode can dominate that part in a cell.", "known_error": "These weren't checked against measurements, and defect levels in a quenched cell's gap can inflate them. In 99 chalcogenide cells the electronic constant was a median 6% above that of a method in VASP, and the static one 9%. In this cell, the program warned that the k-points may be too few for this response.", "electronic_dielectric_constant": 17.7, "static_dielectric_constant": 39.7, "mean_born_charges_e": {"Ge": 2.34, "Sb": 3.22, "Te": -0.71}}, "run_times": ["r²SCAN+rVV10 relaxation, perturbation theory with a field and Allen–Feldman sums in our DFT code (100 atoms): 3,279 s on 16 vCPUs (AMD EPYC)."]}